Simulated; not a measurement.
{"formula": "Gd3Au3Sb4", "space_group": "I-43d", "property": "relaxed structure and formation energy", "method": {"name": "r²SCAN+rVV10", "program": "our DFT code", "known_error": "On compounds with a large volume per atom in our tests, it missed measured formation enthalpies by 0.06 eV per atom and volumes by 1.7% on average. Its competing phases and elements may have used one too. Put on one zero, their energies agreed within 0.13 meV per atom in nine of ten, but about one magnetic run in fifty ended in another state."}, "notes": ["A learned potential took the relaxation's first steps, and DFT finished it. No distortion of lower symmetry was looked for, except any that an order of spins or orbitals brings, so the crystal may be unstable against one.", "The values with spin–orbit coupling rest on a further run, with no atom moved and the spins started along c. All the others leave it out. In our tests on six compounds, our DFT code and VASP differed by 0.01 eV per atom on average in the coupling's effect on the formation energy.", "The hull is built from a list of measured and predicted phases of these elements, in the same method. Most of those were relaxed by a learned potential and then loosely by DFT, which in a few left the potential's cell as it was.", "In our tests the cohesive energies of 22 transition metals missed by 0.4 eV per atom on average, and a compound carries its elements' errors in proportion.", "The formation energy is relative to ferromagnetic hcp Gd, fcc Au and rhombohedral Sb.", "Our list of phases has no other structure of this formula, so none was compared.", "Its gap is called direct or indirect in the zone of the magnetic cell, which is twice as large as the crystal's primitive cell and folds its bands.", "Without spin–orbit coupling, a narrow gap in r²SCAN+rVV10 of a compound of Sb, Te, Hg or Tl can be too wide as well as too narrow.", "With spin–orbit coupling a gap in r²SCAN+rVV10 is usually too narrow, so it needn't be nearer the real one than the gap without.", "r²SCAN+rVV10 can choose the wrong magnetic order, or give one to a crystal that really has none."], "caution": "Some of these results are doubtful; see the notes after them.", "structure": {"cell": {"a": 9.905}, "sites": [["Gd", "12a", 0.375, 0, 0.25], ["Au", "12b", 0.875, 0, 0.25], ["Sb", "16c", 0.0871, 0.0871, 0.0871]], "relaxed_in": "r²SCAN+rVV10", "before_relaxation": {"source": "a calculated one from the Materials Project", "space_group": "I-43d", "cell": {"a": 10.005}, "sites": [["Gd", "12a", 0.375, 0, 0.25], ["Au", "12b", 0.875, 0, 0.25], ["Sb", "16c", 0.0867, 0.0867, 0.0867]]}}, "values": {"formation_energy_eV_per_atom": -0.934, "energy_above_hull_meV_per_atom": 0, "cohesive_energy_eV_per_atom": 4.48, "band_gap_eV": 0.74, "gap_is_direct": false, "least_direct_gap_eV": 0.86, "density_g_per_cm3": 10.59, "volume_Å3_per_atom": 24.3, "magnetic_order": "antiferromagnetic", "kind_of_order_is_decided_in_this_method": true, "net_moment_μB_per_formula_unit": 0.0, "formation_energy_with_spin_orbit_eV_per_atom": -0.95, "band_gap_with_spin_orbit_eV": 0.64, "dimensions_of_bonding": 3, "is_polar": false, "nearest_neighbours_Å": {"Au–Sb": 2.79, "Gd–Au": 3.03}, "neighbours": {"Gd": "4 Au at 3.03 Å and 8 Sb (4 at 3.39 and 4 at 3.47 Å)", "Au": "4 Sb at 2.79 Å and 4 Gd at 3.03 Å", "Sb": "3 Au at 2.79 Å and 6 Gd (3 at 3.39 and 3 at 3.47 Å)"}, "shortest_distances_of_other_pairs_Å": {"Sb–Sb": 3.66}, "lowest_mixture_of_other_formulas": [{"formula": "GdAuSb", "space_group": "P6_3/mmc", "share_of_atoms": 0.6, "formation_energy_eV_per_atom": -0.972, "structure_is_by_analogy": true}, {"formula": "GdAuSb2", "space_group": "P4/nmm", "share_of_atoms": 0.4, "formation_energy_eV_per_atom": -0.737, "structure_is_by_analogy": true}], "energy_above_that_mixture_meV_per_atom": -56}, "notes_on_the_results": {"notes": ["The relaxed crystal is itself among the listed phases, one from the Materials Project, and the Materials Project or the COD lists a sample in its space group.", "Its band edges weren't searched for again with spin–orbit coupling, so its gap with that may be too wide."]}, "run_times": {"relaxation_and_ground_state": ["Our DFT code, r²SCAN+rVV10 single point, 3 runs (20 atoms, spin-polarised): from 28 s (3×3×3 k-mesh) to 35 s (32 k-points, light settings) on 4 vCPUs (AMD EPYC), summing to 97 s.", "Our DFT code, r²SCAN+rVV10 single point, 12 runs (spin-polarised): from 12 s (20 atoms, 32 k-points, light settings) to 86 s (40 atoms, 54 k-points) on 16 vCPUs, summing to 6.5 min.", "Our DFT code, r²SCAN+rVV10 relaxation (20 atoms, 32 k-points, spin-polarised, 4 steps): 23 s on 16 vCPUs (AMD EPYC).", "Our DFT code, r²SCAN+rVV10 single point with band energies, 4 runs (40 atoms, 54 k-points, spin-polarised): from 84 s (bands at 9 k-points) to 5.2 min (bands at 59 k-points) on 16 vCPUs (AMD EPYC), summing to 13 min.", "Our DFT code, r²SCAN+rVV10+SOC single point with band energies (40 atoms, 3×3×3 k-mesh, bands at 15 k-points): 2.2 h on 16 vCPUs (AMD EPYC).", "Together these used 40 vCPU-hours."]}}